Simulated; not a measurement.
{"formula": "Y2ZnS4", "space_group": "Fd-3m", "property": "lattice thermal conductivity", "of": {"temperature_K": 300}, "method": {"name": "the phonons' Boltzmann equation with three-phonon, four-phonon and isotope scattering, and wave-like tunnelling between branches, on forces from r²SCAN", "program": "The DFT code, phono3py 4.13 and FourPhonon 1.3, with our own scripts for the force constants", "known_error": "In our test of r²SCAN near 300 K on 44 crystals that are bonded in three dimensions, it lay typically 13% above single crystals' measured values and 50% above polycrystals', and one in ten was off by a factor of 2."}, "notes": ["The crystal is taken as perfectly ordered, and any mixing of its elements on one kind of site, as in a solid solution, would usually lower the conductivity, and greatly if their masses differ widely.", "The conductivity is a mean over directions, for the perfect lattice as it is at 0 K, whether or not that survives to this temperature.", "The force constants were fitted to the forces in 44 randomly displaced supercells, with Born charges found by perturbation theory with r²SCAN.", "The strongest bonds set the cubic forces' share, which says little of a loosely held atom.", "The carriers' medians are weighted by the heat that each mode carries, and that of the free path needn't be the product of the other two. These medians follow whichever modes still carry the heat, so more scattering can raise them.", "Branches are counted from the lowest at each wavevector.", "The phonons' mesh has 729 wavevectors, and a listed mode's share of the heat is that of all its equivalent wavevectors together. The modes nearest Γ also stand for the longer waves that the mesh misses, so their shares, and those of the lowest frequencies, depend on the mesh.", "Tunnelling between branches is in the conductivity, and is left out of the shares of the heat and of the medians.", "The grains' walls are taken to scatter every phonon.", "Wavevectors q are in the reciprocal axes of the conventional cell.", "The remaining notes are on the crystal's structure and ground state.", "A real form can lie above another if it is made at high pressure or temperature. DFT can also misrank two forms, as r²SCAN puts rutile above anatase, and hcp Co above bcc."], "caution": "The crystal's structure or ground state is in some doubt; see the notes after the results.", "values": {"conductivity_W_per_m_K": 6.6, "isotopically_pure_conductivity_W_per_m_K": 6.6, "conductivity_in_100_nm_grains_W_per_m_K": 2.9, "frequency_below_which_heat_is_carried_in_100_nm_grains_cm-1": {"50%": 59, "90%": 140}, "percent_of_heat_by_the_lowest_three_branches_in_100_nm_grains": 65, "lattice_thermal_diffusivity_mm2_per_s": 4.1, "isochoric_heat_capacity_MJ_per_m3_K": 1.62, "heat_carriers": {"median_free_path_nm": 140, "median_speed_km_per_s": 2.7, "median_lifetime_ps": 47, "percent_of_heat_capacity_that_carries_half_the_heat": 0.4}, "frequency_below_which_heat_is_carried_cm-1": {"50%": 33, "90%": 89}, "percent_of_heat_by_frequency_cm-1": {"0 to 20": 16, "20 to 40": 40, "40 to 60": 19, "60 to 80": 12, "80 to 100": 6, "100 to 120": 2, "120 to 140": 2, "over 140": 4}, "percent_of_heat_by_branch": {"1": 29, "2": 33, "3": 20, "4": 2, "5": 2, "6": 6, "7 to 42": 9}, "modes_that_carry_the_most_heat": [{"branch": 3, "at": "q = (1/9, 1/9, 1/9)", "equivalent_wavevectors": 8, "frequency_cm-1": 33, "speed_km_per_s": 5.6, "lifetime_ps": 72, "percent_of_heat": 8.8}, {"branch": 1, "at": "q = (1/9, 1/9, 1/9)", "equivalent_wavevectors": 8, "frequency_cm-1": 16, "speed_km_per_s": 2.7, "lifetime_ps": 270, "percent_of_heat": 7.8}, {"branch": 2, "at": "q = (1/9, 1/9, 1/9)", "equivalent_wavevectors": 8, "frequency_cm-1": 16, "speed_km_per_s": 2.7, "lifetime_ps": 270, "percent_of_heat": 7.8}, {"branch": 2, "at": "q = (2/9, 0, 0)", "equivalent_wavevectors": 6, "frequency_cm-1": 21, "speed_km_per_s": 3.0, "lifetime_ps": 240, "percent_of_heat": 5.8}, {"branch": 1, "at": "q = (2/9, 0, 0)", "equivalent_wavevectors": 6, "frequency_cm-1": 21, "speed_km_per_s": 3.0, "lifetime_ps": 240, "percent_of_heat": 5.8}, {"branch": 2, "at": "q = (1/3, 1/9, 1/9)", "equivalent_wavevectors": 24, "frequency_cm-1": 32, "speed_km_per_s": 2.6, "lifetime_ps": 61, "percent_of_heat": 3.5}, {"branch": 3, "at": "q = (2/9, 0, 0)", "equivalent_wavevectors": 6, "frequency_cm-1": 36, "speed_km_per_s": 5.3, "lifetime_ps": 46, "percent_of_heat": 3.5}, {"branch": 1, "at": "q = (1/3, 1/9, 1/9)", "equivalent_wavevectors": 24, "frequency_cm-1": 32, "speed_km_per_s": 2.8, "lifetime_ps": 52, "percent_of_heat": 3.5}], "heat_capacity_weighted_anharmonic_linewidth_percent_of_frequency": 2.1, "cubic_forces_at_classical_thermal_displacements_percent_of_harmonic": 20, "four_phonon_percent_of_heat_carrying_phonons_scattering": 8, "tunnelling_percent_of_conductivity": 3}, "structure": {"origin_choice": 2, "cell": {"a": 10.974}, "sites": [["Y", "16c", 0, 0, 0], ["Zn", "8b", 0.375, 0.375, 0.375], ["S", "32e", 0.2489, 0.2489, 0.2489]], "relaxed_in": "r²SCAN", "starting_structure": "a calculated one from the Materials Project"}, "ground_state": {"method": "r²SCAN", "program": "dft", "energy_above_hull_meV_per_atom": 59, "magnetic_order": "none"}, "notes_on_the_results": {"notes": ["The conductivity would be 8% higher without four-phonon scattering, and unchanged in the relaxation-time approximation.", "Our own correction for the longest sound waves, which phono3py's mesh samples poorly, gives 18% of the conductivity.", "Tunnelling isn't calculated again for the mean values without four-phonon scattering, with one isotope of each element and in grains, but is held at 0.22 W/(m K).", "By the fitted force constants, the lowest optical mode at Γ is 62 cm⁻¹, with 77% of its kinetic energy on Y and 23% on S; and the lowest mode of the waves that double the cell, at L, is 56 cm⁻¹, moving the atoms mostly across the wavevector, with 59% of its kinetic energy on Y, 31% on S and 10% on Zn.", "A separate calculation of its harmonic spectrum, by frozen waves, found no imaginary mode at its own wavevectors.", "The remaining notes are on the crystal's structure and ground state.", "Another structure of this formula, one from the Materials Project in space group Pnma, lies 42 meV per atom below the crystal.", "At its size, the gap in r²SCAN is typically 20 to 40% too narrow, by our tests, and can be under half the real one."]}, "run_times": {"this_property": ["Drawing of randomly displaced supercells: 1 s on 4 vCPUs (Intel Xeon).", "r²SCAN single point, 48 runs: from 11 s (42 atoms, 9 k-points) to 31 s (70 atoms, 12 k-points) on 16 vCPUs (AMD EPYC), summing to 15 min.", "r²SCAN DFPT permittivity and Born charges with their ground state (14 atoms, 4×4×4 k-mesh, further k-points of its own for the field's response): 22 s on 16 vCPUs (AMD EPYC).", "phono3py and FourPhonon, phonon Boltzmann transport with three-phonon scattering and randomly sampled four-phonon processes, after a fit of force constants to given forces (14 atoms, 729 three-phonon q-points): 79 s on 16 vCPUs (Intel Xeon).", "Together these used 4.4 vCPU-hours."]}}